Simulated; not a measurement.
{"formula": "Mg2CuIn3", "space_group": "Cmcm", "property": "relaxed structure and formation energy", "method": {"name": "r²SCAN", "program": "dft", "known_error": "On alloys and other crystals with few anions or none in our tests, it missed measured formation enthalpies by 0.05 eV per atom and volumes by 1.5% on average. Its competing phases and elements may have used any of our builds. Put on one zero, their energies agreed within 0.13 meV per atom in nine of ten, but about one magnetic run in fifty ended in another state."}, "notes": ["A learned potential took the relaxation's first steps, and DFT finished it. No distortion of lower symmetry was looked for, except any that an order of spins or orbitals brings, so the crystal may be unstable against one.", "The hull is built from a list of measured and predicted phases of these elements, in the same method. Most of those were relaxed by a learned potential and then loosely by DFT, which in a few left the potential's cell as it was.", "In our tests the cohesive energies of 22 transition metals missed by 0.4 eV per atom on average, and a compound carries its elements' errors in proportion.", "The states at the Fermi level are averaged over about 0.1 eV.", "A label such as In1 counts that element's sites, in the structure's order.", "The formation energy is relative to hcp Mg, fcc Cu and tetragonal In.", "Our list of phases has no other structure of this formula, so none was compared."], "values": {"formation_energy_eV_per_atom": -0.051, "energy_above_hull_meV_per_atom": 71, "cohesive_energy_eV_per_atom": 2.47, "band_gap_eV": 0.0, "states_at_fermi_level_per_eV_per_atom": 0.32, "unenhanced_sommerfeld_coefficient_mJ_per_K2_per_mol_of_atoms": 0.76, "density_g_per_cm3": 5.94, "volume_Å3_per_atom": 21.26, "magnetic_order": "none", "dimensions_of_bonding": 3, "is_polar": false, "nearest_neighbours_Å": {"Cu–In": 2.78, "Mg–Cu": 2.87}, "neighbours": {"Mg": "2 Cu at 2.87 Å, 8 In (6 at 2.99 to 3.09 and 2 at 3.49 Å) and 2 Mg at 3.17 Å", "Cu": "6 In at 2.78 to 3.18 Å and 4 Mg at 2.87 Å", "In1": "4 Cu (1 at 2.78, 1 at 2.93 and 2 at 3.18 Å), 2 In at 2.89 Å and 4 Mg at 2.99 Å", "In2": "1 Cu at 2.79 Å, 5 In (1 at 2.89, 2 at 3.20 and 2 at 3.60 Å) and 6 Mg (2 at 3.05, 2 at 3.09 and 2 at 3.49 Å)"}, "lowest_mixture_of_other_formulas": [{"formula": "MgIn", "space_group": "P4/mmm", "share_of_atoms": 0.556, "formation_energy_eV_per_atom": -0.136, "structure_is_from": "the Materials Project"}, {"formula": "MgCu2In2", "space_group": "P-3m1", "share_of_atoms": 0.278, "formation_energy_eV_per_atom": -0.12, "structure_is_by_analogy": true}, {"formula": "CuIn2", "space_group": "Fm-3m", "share_of_atoms": 0.167, "formation_energy_eV_per_atom": -0.078, "structure_is_by_analogy": true}], "energy_above_that_mixture_meV_per_atom": 71}, "structure": {"cell": {"a": 14.113, "b": 5.709, "c": 6.334}, "sites": [["Mg", "8e", 0.1441, 0, 0], ["Cu", "4c", 0, 0.22, 0.25], ["In", "4c", 0, 0.733, 0.25], ["In", "8g", 0.1722, 0.4591, 0.25]], "relaxed_in": "r²SCAN", "before_relaxation": {"source": "a calculated one from the Alexandria database", "space_group": "Cmcm", "cell": {"a": 14.515, "b": 5.751, "c": 6.306}, "sites": [["Mg", "8e", 0.1396, 0, 0], ["Cu", "4c", 0, 0.2173, 0.25], ["In", "4c", 0, 0.7131, 0.25], ["In", "8g", 0.1775, 0.4581, 0.25]]}}, "notes_on_the_results": {"notes": ["No moments survive from a start with parallel spins."]}, "run_times": {"relaxation_and_ground_state": ["The learned potential PET-MAD, first guess at the structure, which DFT may not use (12 atoms): 17 s on 4 vCPUs (AMD EPYC).", "r²SCAN single point, 3 runs (12 atoms): from 11 s (144 k-points, light settings) to 18 s (144 k-points, spin-polarised, light settings) on 4 vCPUs (AMD EPYC), summing to 44 s.", "r²SCAN single point (12 atoms, 420 k-points): 9 s on 16 vCPUs (Intel Xeon).", "r²SCAN relaxation, 2 runs (12 atoms, 9 steps): 18 s (160 k-points) and 31 s (420 k-points) on 16 vCPUs (AMD EPYC).", "r²SCAN single point with band energies (12 atoms, 162 k-points, bands at 166 k-points): 11 s on 16 vCPUs (AMD EPYC).", "Together these used 22 vCPU-minutes."]}}